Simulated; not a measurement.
{"formula": "Cd4Se3S", "space_group": "Pmn2_1", "property": "point defect", "of": {"defect": "interstitial H"}, "method": {"name": "DD-RSH-CAM supercell at one k-point, with the atoms held where r²SCAN+rVV10 left them after a search in PBEsol, and corrected for its size", "program": "VASP 6.6.1, with our DFT code for the band gap and the permittivities, and pydefect 0.10.1 for the correction", "known_error": "Hydrogen's levels were 0.13 eV from measured ones on average in eight semiconductors."}, "notes": ["Charges from +1 to −1 were calculated, in a supercell of 48 atoms whose images lie 10.2 Å apart. There, at one mean-value k-point, away from Γ, VASP relaxed eleven defect structures with PBEsol, and then, with r²SCAN+rVV10, the best at each charge that the defect held. A relaxation stops, often at its first step in the second functional, once it is predicted to gain under 4 meV more in the first or 8 meV in the second, and that gain is counted. One that runs out of steps may have up to 50 meV left. The size correction (after Kumagai and Oba) uses a static permittivity of 9.2 to 9.8 by axis.", "Only its likeliest places were calculated, so a lower one may have been missed. Only the nearest neighbours are listed, so longer bonds may be left out.", "The remaining notes are on the crystal's structure and ground state.", "The gap in r²SCAN+rVV10 is typically 20 to 30% too narrow, by our tests."], "caution": "Some of these results are doubtful; see the notes after them.", "structure": {"cell": {"a": 8.544, "b": 7.399, "c": 6.966}, "sites": [["Cd", "2a", 0, 0.1551, 0], ["Cd", "2a", 0, 0.83, 0.4846], ["Cd", "4b", 0.2437, 0.6707, 0.0009], ["Se", "2a", 0, 0.1633, 0.6203], ["Se", "4b", 0.2491, 0.3324, 0.1211], ["S", "2a", 0, 0.8316, 0.1202]], "relaxed_in": "r²SCAN+rVV10", "starting_structure": "a calculated one from the Alexandria database"}, "values": {"host_band_gap_eV": 2.25, "stable_charges": [1, -1], "further_charges_may_be_stable": true, "transition_levels": [{"charges": "+1/-1", "above_valence_band_eV": 2.2, "below_conduction_band_eV": 0.05}]}, "ground_state": {"method": "r²SCAN+rVV10", "program": "our DFT code", "energy_above_hull_meV_per_atom": 2, "magnetic_order": "none"}, "notes_on_the_results": {"notes": ["VASP then ran DD-RSH-CAM on three of the defect's structures and on the perfect cell, with the atoms held. Those are the states that were stable in r²SCAN or might become so, and the hybrid hasn't tested any other charge. The valence-band top is the perfect cell's highest level, moved by r²SCAN's step from its k-point to the true top, and the gap of 2.2 eV is DD-RSH-CAM's by our DFT code. DD-RSH-CAM's share of exact exchange falls from 100% at short range to 16% at long range, which is the inverse of the crystal's electronic permittivity, and is half way between at 0.4 Å.", "As the Fermi level rises through the gap, the defect's charge goes from +1 to −1. (+1/−1) lies 2.20 eV above the valence-band top and 0.05 eV below the conduction-band bottom. It takes more than one electron at once, but there the charge 0 lies 0.03 eV higher by a hydrogen-like estimate, so near that a negative U isn't shown.", "Counting from the valence-band top, the study from r²SCAN+rVV10's energies, in HSE06's gap of 1.7 eV, has (+1/−1) at 1.66 eV. That puts (+1/−1) 0.07 eV below HSE06's conduction-band bottom.", "At a charge of +1, it has 1 S at 1.35 Å, and one Cd atom has moved 0.9 Å away from it. At a charge of −1, it has 2 Cd at 1.97 Å.", "The level (+1/−1) lies so near the conduction-band bottom that the charge −1 may not be stable."]}, "run_times": {"this_property": ["Our DFT code, r²SCAN DFPT permittivity and Born charges with their ground state (16 atoms, 54 k-points, 250-point k-mesh for the density and further k-points of its own for the field's response): 12 s on one H100 GPU.", "Our DFT code, RPA@r²SCAN dielectric matrix at one q-point with its ground state (16 atoms, 2 k-points, 1,837 empty bands, 150 eV screening cutoff): 85 s on 16 vCPUs (AMD EPYC).", "Our DFT code, DD-RSH-CAM single point (16 atoms, 36 k-points): 5.3 min on 16 vCPUs (AMD EPYC).", "Our DFT code, r²SCAN single point, 2 runs (16 atoms): 14 s (24 k-points) and 53 s (96 k-points) on 4 vCPUs (AMD EPYC).", "Our DFT code, r²SCAN single point with band energies (16 atoms, 24 k-points, bands at 54 k-points): 22 s on 16 vCPUs (AMD EPYC).", "Our DFT code, r²SCAN single point with band energies, 2 runs (16 atoms, bands at 4 k-points): 22 s (24 k-points) and 43 s (54 k-points) on 4 vCPUs (AMD EPYC).", "Our DFT code, HSE06 single point (16 atoms, 36 k-points): 3.8 min on 16 vCPUs (AMD EPYC).", "Our DFT code, r²SCAN DFPT Γ-point phonons, permittivity and Born charges with their ground state (16 atoms, 54 k-points, 250-point k-mesh for the density and further k-points of its own for the field's response): 6.5 min on 16 vCPUs (AMD EPYC).", "pydefect, finite-size charge corrections, 16 runs: 2 to 3 s each on 4 vCPUs (AMD EPYC), summing to 34 s.", "Its runs, timed or not, include those on the perfect crystal, and the semilocal search for the defect's structures."]}}